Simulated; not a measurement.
{"formula": "Tl2ZnSnS4", "space_group": "I-42m", "property": "Bader charges", "method": {"name": "r²SCAN+rVV10, with Bader's analysis of the density", "program": "our DFT code", "known_error": "In our tests on over 100 crystals, our DFT code's and VASP's mean charges of an element differed by 0.01 e in the median, and by about 0.3 e at most, in perchlorates, where our DFT code's match a calculation with all the electrons."}, "notes": ["A Bader charge is not an oxidation state: in a salt it's usually smaller, and in an alloy it also counts how the atoms share the space.", "Our own script averages the atoms' charges, and gives any maximum of the density on a bond between two like atoms of a non-metal or metalloid to those atoms.", "The values leave out spin–orbit coupling.", "The remaining notes are on the crystal's structure and ground state.", "Without spin–orbit coupling, a narrow gap in r²SCAN+rVV10 of a compound of Sb, Te, Hg or Tl can be too wide as well as too narrow.", "With spin–orbit coupling a gap in r²SCAN+rVV10 is usually too narrow, so it needn't be nearer the real one than the gap without."], "values": {"mean_charges_e": {"Tl": 0.63, "Zn": 0.94, "Sn": 1.57, "S": -0.94}, "mean_basin_volumes_Å3": {"Tl": 26.1, "Zn": 13.3, "Sn": 17.5, "S": 27.8}}, "structure": {"cell": {"a": 7.788, "c": 6.404}, "sites": [["Tl", "4c", 0, 0.5, 0], ["Zn", "2a", 0, 0, 0], ["Sn", "2b", 0, 0, 0.5], ["S", "8i", 0.1624, 0.1624, 0.2465]], "relaxed_in": "r²SCAN+rVV10", "starting_structure": "a calculated one, made by putting other elements into a structure from the Materials Project or the Crystallography Open Database and relaxing it with the learned potential PET-OMat"}, "ground_state": {"method": "r²SCAN+rVV10", "program": "our DFT code", "energy_above_hull_meV_per_atom": 30, "magnetic_order": "none"}, "run_times": {"this_property": ["Our DFT code, r²SCAN+rVV10 single point with Bader charges (8 atoms, 192 k-points): 35 s on 4 vCPUs (Intel Xeon)."]}}